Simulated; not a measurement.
{"fragment": "Ir(cyclo[CH2CH2CHCHCH2CHCHCH])(EtCp)", "formula": "IrC15H20", "abbreviations": {"EtCp": "ethylcyclopentadienyl, C7H9"}, "face": "Ir(100)", "about": "Part of a network of reactions for the thermal atomic layer deposition of Ir on itself. The slab was cut from the crystal at rev-vdW-DF2's lattice (a = 3.859 Å), and is 7.7 Å thick, with its lowest 60% of atoms held. In rev-vdW-DF2 its surface energy is 22% above that of the lowest face that was tried, (111). In rev-vdW-DF2's tests of this slab with Cl, CO and an adatom, a finer k-mesh than the energies' moved an energy of adsorption by up to 0.009 eV (0.5%), a wider cell (where the site was the same) by 0.02 eV (0.9%), and more held layers by 0.06 eV (3.3%), where the percentages are of those energies' mean size. This face is as it was cut. A real clean Ir(100) takes on a denser, nearly hexagonal top layer, which many adsorbates undo, and which wasn't calculated.", "method": "Plane-wave PAW DFT. rev-vdW-DF2 made the structures and vibrations, from starts that learned potentials proposed, and r²SCAN+rVV10, optB88-vdW and RPBE are single points on those structures. optB88-vdW is close kin to rev-vdW-DF2, so their agreement shows little, and RPBE has no dispersion, so it binds large fragments too weakly. A star marks what is adsorbed. Each fragment is alone in its cell on a clean face, where a film that grows is crowded and rough. Energies are electronic, with no zero-point energy unless they say so. The slab is Ir125, with its lowest 75 atoms held, in a cell of 1.86 nm² by 27.5 Å, with a dipole correction. Its k-mesh is 2×2 shifted for structures and 3×3 shifted for energies, which are extrapolated from a Gaussian smearing of 0.2 eV. Each energy had a search for lower electronic states. rev-vdW-DF2's also tested for a magnet, and the other methods have spin only where it found one. Free molecules and solids were relaxed in rev-vdW-DF2 too, in cells and meshes of their own, and each method has one cutoff for them and the slab. Atoms count as bonded within 1.22 times the sum of their covalent radii plus 0.1 Å, and hollows of different stacking aren't told apart. Wavenumbers are with the slab held still, so by the reduced mass the stretch of a bond to one of its atoms is too low, by up to about half where that atom is much the lighter.", "search": "The learned potential PET-MAD relaxed 112 starts, which were made by docking it at random sites. It then tried 96 changes to the lowest. Another learned potential relaxed 144 more starts. DFT relaxed 4 of the proposed structures. Its state came from none of those searches' starts, but from a second search or a saddle's descent.", "known_errors": ["Against 9 binding energies of H, O and small molecules on Ru, Rh and Ir, derived from measurements, the mean absolute error was 0.33 eV (29% of the mean size) in rev-vdW-DF2, 0.49 (43%) in r²SCAN+rVV10, 0.33 (29%) in optB88-vdW and 0.29 (25%) in RPBE. In rev-vdW-DF2, all of them were too strong. RPBE's error is mostly that of NH₃ and two alkanes, which it binds too weakly or not at all. In rev-vdW-DF2, 7 differences between them of over 0.2 eV (0.61 on average) were 25% off, and 100% had the right sign. So rev-vdW-DF2 missed our pass mark (0.2 eV and 25%, with differences under 50% off and 85% right in sign). Trends between faces are barely tested. No measured case had a halogen, a precursor or a large ligand, or was on Mo or a compound.", "In all 26 whole reactions that were checked against tabulated enthalpies (of metal halides, carbonyls and RuO₄), all four methods put the way from the gaseous precursor to the film too far uphill, by a mean 1.6 to 1.9 eV a molecule (47% to 57% of the mean size). Their spread doesn't show this error, and how it's shared among the steps is unknown.", "A random 75 early fragments were searched again, about three times as hard and from another seed. In rev-vdW-DF2 that found a state over 0.1 eV lower (3% of a mean formation energy) in 6 of them, by at most 0.8 eV. The larger ones among them had had about 50 to 65 starts on PET-MAD, where later ones have 112."], "first_starts_that_became_something_else_on_PET-MAD": {"Ir(cyclo[CH2CH2CHCHCH2CHCHCH])(cyclo[C(CH2CH3)CHCCHCH])* + H*": 12, "Ir(cyclo[CH2CH2CHCHCH2CHCHCH])(cyclo[C(CH2CH3)CCHCHCH])* + H*": 6, "Ir(cyclo[CH2CH2CHCHCHCHCHCH])(EtCp)* + H*": 4, "Ir(cyclo[CCH2CHCHCHCH2CH2CH])(EtCp)* + H*": 3, "others": 15}, "formation_energy_eV": {"reaction": "Ir(solid) + 15 CH4(g) → Ir(cyclo[CH2CH2CHCHCH2CHCHCH])(EtCp)* + 20 H2(g)", "rev-vdW-DF2": 10.91, "r²SCAN+rVV10": 11.98, "optB88-vdW": 11.07, "RPBE": 16.66, "range": "5.75 eV, 45% of their mean size (1.07 eV without RPBE)", "signs": "agree"}, "in_rev-vdW-DF2": {"bonded": "Ir to 4 Ir; C to 1 Ir (×8)", "bonds_to_the_slab_Å": {"Ir1–Ir(s)": [2.51, 2.52, 2.7, 2.72], "C9–Ir(s)": [2.25], "C12–Ir(s)": [2.22], "C14–Ir(s)": [2.12], "C16–Ir(s)": [2.12], "C18–Ir(s)": [2.48], "C20–Ir(s)": [2.15], "C25–Ir(s)": [2.21], "C27–Ir(s)": [2.16]}, "own_bonds_Å": {"C2–C6": 1.53, "C6–C9": 1.52, "Ir1–C10": 2.05, "C9–C10": 1.5, "C10–C12": 1.5, "C12–C14": 1.49, "C9–C16": 1.5, "C14–C16": 1.5, "C18–C20": 1.44, "C20–C22": 1.52, "C22–C25": 1.52, "C25–C27": 1.45, "C27–C29": 1.51, "C29–C32": 1.53, "Ir1–C35": 2.1, "C18–C35": 1.48, "C32–C35": 1.53}, "bader_charge_e": -0.29, "bader_charges_e": {"Ir1": 0.17, "C2": 0.03, "C6": 0.05, "C9": -0.07, "C10": -0.13, "C12": -0.09, "C14": -0.1, "C16": -0.1, "C18": -0.09, "C20": -0.09, "C22": 0.06, "C25": -0.15, "C27": -0.1, "C29": 0.05, "C32": 0.05, "C35": -0.12}, "work_function_eV": {"clean": 5.81, "with_it": 4.42}, "d_band_centre_of_the_bonded_atoms_when_clean_eV": -2.03, "largest_move_of_a_slab_atom_Å": 0.2, "wavenumbers_cm-1": "61 78 89 92 111 124 128 133 152 173 197 203 223 237 246 264 286 307 333 337 378 380 390 427 469 488 503 551 568 588 626 637 665 712 731 754 762 786 810 820 827 836 854 859 890 892 911 919 930 936 945 953 985 987 995 1012 1019 1023 1052 1089 1111 1145 1161 1167 1174 1195 1211 1214 1238 1240 1265 1268 1276 1284 1290 1296 1317 1339 1353 1363 1366 1385 1400 1401 1415 1433 1444 1445 2546 2757 2772 2817 2876 2878 2893 2899 2909 2920 2938 2945 2950 2973 2985 2986 3000 3013 3022 3038", "poses_and_their_eV_above_it_on_the_structures_mesh": [["Ir to 4 Ir; C to 1 Ir (×8)", 0.0], ["Ir to 4 Ir; C to 1 Ir (×6)", 0.18], ["Ir to 4 Ir; C to 1 Ir (×6)", 0.2], ["Ir to 4 Ir; C to 1 Ir (×6)", 0.5]], "structure_Å": "Ir1 0.00 0.00 1.77; C2 -2.43 -2.90 4.49; H3 -2.20 -3.98 4.54; H4 -1.64 -2.37 5.04; H5 -3.38 -2.74 5.01; C6 -2.53 -2.41 3.04; H7 -3.35 -2.94 2.53; H8 -2.80 -1.34 3.02; C9 -1.25 -2.62 2.24; C10 -0.03 -1.85 2.65; H11 -0.01 -1.49 3.70; C12 1.16 -2.63 2.18; H13 2.12 -2.47 2.68; C14 0.71 -4.05 2.01; H15 1.21 -4.82 2.62; C16 -0.80 -4.04 2.01; H17 -1.29 -4.82 2.60; C18 1.35 2.70 2.31; H19 2.38 2.33 2.32; C20 1.28 4.14 2.23; H21 2.25 4.61 2.45; C22 0.14 5.02 2.70; H23 0.00 4.92 3.79; H24 0.50 6.06 2.54; C25 -1.21 4.92 2.00; H26 -1.73 5.93 2.00; C27 -2.15 3.84 2.16; H28 -3.21 4.19 2.10; C29 -2.09 2.67 3.11; H30 -2.56 1.81 2.60; H31 -2.77 2.92 3.95; C32 -0.77 2.22 3.75; H33 -1.04 1.38 4.42; H34 -0.40 3.00 4.43; C35 0.40 1.73 2.89; H36 1.05 1.09 3.54; Ir(s) -1.42 -1.70 0.19; Ir(s) -1.45 1.08 0.02; Ir(s) 1.38 -1.69 0.19; Ir(s) 1.46 1.08 0.02; Ir(s) 1.34 -4.40 0.01; Ir(s) -1.37 -4.39 0.00; Ir(s) 1.38 3.82 0.10; Ir(s) -1.38 3.74 0.15"}, "notes_on_the_results": {"doubts": ["It has a ring that lies on the slab, and holds its Ir by only one carbon, so it's well on the way to splitting."]}, "run_times": ["a search for a fragment's poses with the learned potential PET-MAD (161 atoms): 2,466 s on 16 vCPUs (AMD EPYC).", "relaxations with a learned potential, and not DFT (161 atoms): 45 s on one shared H100.", "rev-vdW-DF2 relaxation of a slab, 5 runs (125 to 161 atoms): 186 to 1,037 s each on 16 vCPUs (AMD EPYC, Intel Xeon).", "a run of the DFT code that needed more memory, 2 runs (125 to 161 atoms): 365 to 604 s each on 16 vCPUs (Intel Xeon).", "rev-vdW-DF2 single point on a slab, with a search for lower electronic states, 2 runs (125 to 161 atoms): 667 to 1,316 s each on 32 vCPUs (Intel Xeon).", "r²SCAN+rVV10 single point on a slab, with a search for lower electronic states, 2 runs (125 to 161 atoms): 524 to 1,228 s each on 16 vCPUs (AMD EPYC, AMD EPYC 9755).", "optB88-vdW single point on a slab, with a search for lower electronic states, 2 runs (125 to 161 atoms): 178 to 721 s each on 16 vCPUs (AMD EPYC, AMD EPYC 9755).", "RPBE single point on a slab, with a search for lower electronic states, 2 runs (125 to 161 atoms): 165 to 332 s each on 16 vCPUs (AMD EPYC, AMD EPYC 9755).", "rev-vdW-DF2 single point on a slab, with a search for lower electronic states (125 atoms): 92 s on 16 vCPUs (AMD EPYC).", "rev-vdW-DF2 force constants of an adsorbate by finite differences in the DFT code, 6 runs (161 atoms): 3,988 to 5,050 s each on 16 vCPUs (AMD EPYC 9755)."]}